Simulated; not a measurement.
{"formula": "LaRh2Zn9", "space_group": "I4_1/amd", "property": "orbital make-up of the electronic states", "method": {"name": "r²SCAN, with Löwdin's projections of the states", "program": "our DFT code", "known_error": "In our tests on 61 crystals, our DFT code and VASP agreed within 0.05 eV on a centre and 1 point on a share nine times in ten, but another choice of orbitals often changes a share by 10 to 60% of itself, and typically moves a centre by 0.1 eV, or by 0.3 for an early metal's d and 0.7 for a metal's p."}, "notes": ["Our DFT code projects the states on free atoms' orbitals, made orthogonal by Löwdin's method, and our own script averages over energy, so counts and shares are approximate.", "A shell's centre is the mean energy of the middle 80% of its filled states, over all its element's atoms, and its marks are the means around their 10% and 90% points. Its count includes its share of the bonds, so a formally empty shell has one too.", "In our tests against measurement (in arXiv:1505.05245 and arXiv:2007.11150), r²SCAN put the d states of Zn and Cd 1.6 to 3.2 eV too high.", "Energies are from the Fermi level, and states are counted down to −12 eV, or −17 for La 5d and Zn 3d. A shell may have gaps between its marks, so its centre is a mean and needn't be a level. Weight in a distant band can pull a mark far out, and the centre too.", "Densities of states are of both spins, and are converged to about 5%, except beside narrow peaks and in dips. Those at the Fermi level are averaged over about 0.1 eV, so beside a steep edge they take in its tail.", "The d shell of La is wide enough to take in part of the neighbours' states, so its weight in the filled states and at the Fermi level can be too high.", "The f shell of La is empty in the free atom, so its count is mixed in from other states, and its weight in the filled states and at the Fermi level depends much on the projection."], "caution": "Some of these results are doubtful; see the notes after them.", "structure": {"origin_choice": 2, "cell": {"a": 10.478, "c": 6.911}, "sites": [["La", "4a", 0, 0.75, 0.125], ["Rh", "8d", 0, 0, 0.5], ["Zn", "4b", 0, 0.25, 0.375], ["Zn", "32i", 0.1228, 0.0427, 0.1854]], "relaxed_in": "r²SCAN", "starting_structure": "a calculated one from the Alexandria database"}, "values": {"filled_shells": {"La 5d": {"electrons_per_atom": 3.0, "centre_eV": -2.35, "lower_mark_eV": -6.6, "upper_mark_eV": -0.3}, "La 4f": {"electrons_per_atom": 0.2, "centre_eV": -1.55, "lower_mark_eV": -5.5, "upper_mark_eV": -0.1}, "Rh 4d": {"electrons_per_atom": 8.8, "centre_eV": -2.4, "lower_mark_eV": -4.8, "upper_mark_eV": -1.1}, "Zn 3d": {"electrons_per_atom": 10.0, "centre_eV": -7.49, "lower_mark_eV": -8.1, "upper_mark_eV": -7.0}}, "states_at_the_fermi_level_per_eV_per_atom": 0.42, "mean_states_per_eV_per_atom_in_ranges_from_the_fermi_level": {"−1.5 to 0 eV": 0.45, "−0.3 to 0 eV": 0.44, "0 to 0.3 eV": 0.5, "0 to 1.5 eV": 0.35}, "shares_at_the_fermi_level_percent": {"La 5d": 20, "Rh 4d": 20, "La 4f": 3, "Zn 3d": 2, "the rest": 56}, "states_at_the_fermi_level_per_eV_per_atom_of_its_element": {"La 5d": 1.02, "La 4f": 0.14, "Rh 4d": 0.5, "Zn 3d": 0.01}}, "ground_state": {"method": "r²SCAN", "program": "our DFT code", "energy_above_hull_meV_per_atom": 10, "magnetic_order": "none"}, "notes_on_the_results": {"notes": ["Within 1.5 eV of the Fermi level the density of states, per eV and atom and averaged over about 0.1 eV, is highest (0.72) at the lower end of that range. Within 1.5 eV of the Fermi level it is lowest (0.23) at +0.95 eV.", "The rest of the states lies in shells that aren't named, such as most elements' outer s, or in no orbital, as between the atoms. At the Fermi level it is so large that the named shells are a poor description. Most metals' empty p shells aren't projected on, so their neighbours' counts and shares take in part of that weight."]}, "run_times": {"this_property": ["Our DFT code, r²SCAN single point with density of states (24 atoms, 6×6×6 k-mesh, 12×12×12 k-mesh for the density of states): 3.3 min on 16 vCPUs (Intel Xeon)."]}}